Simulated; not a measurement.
{"material": "amorphous SiO₂/largely crystalline HfO₂ with an oxide layer of 75% Tl and 25% Ti", "family": "dipole layers between amorphous silica and largely crystalline hafnia", "design": {"dopant": "Tl", "codopant": "Ti", "share": 25}, "added_cations_1e14_per_cm2": {"Ti": 1.81, "Tl": 5.44}, "method": "Learned potentials made this structure. NEP89 quenched the two films, and PET-MAD relaxed them, and then, with every mass set to 25 u, melted the middle of the stack at 5000 K, held it at 3200 K for 4.5 ps, cooled it to 1400 K in 9 ps and then to 100 K, and relaxed it. r²SCAN at 500 eV (PAW, Γ point, dipole correction) then relaxed it for up to 12 steps, towards 0.12 eV/Å. Atoms tagged 0 stayed where the potentials put them, and those tagged 2 moved as one body. The undoped stacks' and crystalline oxides' values were calculated beforehand in the DFT code, with the same PAW files. A threshold shift is the vacuum step of a blank, which is the same stack with a layer of HfO₂, less this stack's.", "check_against_measurements": "This method missed its check: for six elements, differences between mean shifts were 0.32 V off, where 0.25 was allowed and predicting no change gives 0.44. That supports a large change's direction, and not its size. The other quantities are unchecked. Measured with Ti alone, in other stacks: about +0.25 V for 1 nm of its oxide (Maeng et al., Applied Physics Letters 96, 082905, 2010). No measured shift was compared for Tl.", "limits": "There is no silicon channel, gate metal or fixed charge, and the layer was put at the interface by hand. The potentials have no explicit long-range electrostatics. PET-MAD's energies favour large dipoles more than r²SCAN's do, so it probably exaggerates differences between layers. The slab's free faces can set its gap. The melt's height is fixed by an assumed volume for each oxide, which the added thickness mostly repeats.", "note": "This is one small glass. Its step scatters from glass to glass by 0.6 to 1.2 V, depending on the layer, so only the mean of many is a prediction. A state's shares are as the DFT code divides it among the atoms, and another division would give other shares.", "zero_of_the_shifts": "The blank only adds HfO₂ to HfO₂, which should shift nothing, yet its vacuum step lies 0.26 ± 0.05 V from that of the stack with no layer, for an unknown cause. So the zero of these shifts is unsure by about that much, and those from the blank were mostly more negative than the measured ones.", "threshold_shift_of_all_cells_V": {"mean": -0.962, "standard_error": 0.072, "cells": 125, "mean_from_the_stack_with_no_layer": -0.69}, "r2SCAN": {"vacuum_step_hafnia_less_silica_eV": -0.974, "slab_gap_eV": 3.335, "highest_filled_state_shares": {"O": 0.6, "Si": 0.02, "Hf": 0.01, "Tl": 0.34, "Ti": 0.03}, "lowest_empty_state_shares": {"O": 0.26, "Si": 0.01, "Hf": 0.07, "Tl": 0.15, "Ti": 0.5}, "threshold_shift_V": -0.315, "largest_force_left_eV_per_angstrom": 0.078, "dopants": {"Ti": {"effective_coordination_number": 4.42, "oxygen_bond_angstrom": 1.886, "share_of_its_oxygens_on_Si": 0.33, "share_of_its_oxygens_on_Hf": 0.56}, "Tl": {"effective_coordination_number": 3.77, "oxygen_bond_angstrom": 2.697, "share_of_its_oxygens_on_Si": 0.48, "share_of_its_oxygens_on_Hf": 0.52}}, "Si_O_Si_bridges": 45, "oxygens_on_one_Si": 6, "O_O_bonds": 0}, "structure_from_the_learned_potentials": {"cell_angstrom": [10.5, 10.5, 29.0], "elements": "O O O Si O Si Si Si Si O O O Si O O Si O O Si O Si O O Si O Si O Si O Si O O O O O Si O O Si O Si O O O O O O Si O O O O O O O Si O Si Si Si Si O Si O O O O O Si O O O O Hf O Hf Hf O O O O O O O O O Hf Hf O O O Hf O Hf O O O O Hf O Hf O O O Hf O Hf Hf O O O O Hf Hf Hf O Hf Hf O Hf O O O Hf Hf Hf O O O Hf O Hf O O O O O O O O Hf O O O Tl Tl O O Tl O Ti O Tl O Tl O Ti Tl O", "tags": "101001111001011111000011000010001111110101010010000100011110101101010100221221221222211121211122222122112111212212211112111122121221112121111222111111111111111", "positions_angstrom": [[2.262, 5.014, 10.575], [8.64, 5.703, 7.547], [1.978, 9.729, 9.129], [5.654, 4.928, 6.738], [6.681, 10.021, 8.847], [5.956, 0.944, 9.098], [0.426, 3.139, 13.17], [0.61, 5.964, 13.931], [1.402, 4.698, 9.233], [6.353, 4.644, 8.184], [8.553, 8.902, 7.429], [9.7, 3.605, 12.166], [1.719, 0.686, 8.528], [8.161, 0.462, 12.123], [9.49, 6.089, 11.135], [9.368, 10.203, 11.355], [4.455, 0.787, 9.69], [0.263, 0.373, 11.764], [2.967, 1.622, 5.959], [2.766, 3.223, 5.648], [8.082, 9.222, 8.927], [2.188, 3.916, 8.017], [7.952, 7.889, 9.896], [1.637, 1.108, 11.387], [8.873, 7.211, 5.4], [7.969, 4.474, 8.394], [9.904, 9.843, 5.388], [2.728, 4.519, 6.602], [1.649, 2.403, 12.358], [0.227, 0.651, 5.929], [0.451, 7.987, 6.77], [4.494, 1.259, 5.466], [6.232, 2.288, 12.785], [9.137, 10.178, 9.739], [8.106, 4.326, 9.988], [2.787, 8.374, 9.372], [1.575, 1.611, 9.844], [7.493, 7.243, 12.529], [8.563, 2.838, 6.006], [2.927, 0.16, 11.692], [8.208, 5.837, 5.977], [6.799, 1.691, 10.25], [2.876, 1.287, 7.553], [5.616, 10.35, 11.808], [8.455, 3.114, 7.62], [5.592, 3.574, 5.872], [9.507, 6.022, 14.076], [9.53, 8.482, 6.216], [0.432, 0.506, 7.545], [6.58, 5.996, 5.929], [1.726, 0.815, 5.267], [2.081, 7.542, 10.523], [4.114, 5.325, 6.863], [0.811, 6.047, 8.556], [7.326, 1.817, 5.591], [8.6, 7.435, 11.369], [1.172, 6.504, 15.348], [4.286, 10.229, 10.902], [2.395, 6.347, 11.575], [1.43, 6.865, 7.304], [6.693, 1.138, 11.812], [1.761, 5.754, 6.153], [9.488, 4.501, 10.83], [0.079, 3.951, 9.765], [8.563, 4.352, 5.321], [1.216, 6.678, 12.638], [5.712, 1.647, 7.705], [4.204, 8.784, 10.106], [5.797, 2.002, 6.134], [9.533, 8.67, 11.852], [2.737, 7.598, 7.934], [9.898, 2.016, 5.625], [8.203, 2.961, 21.919], [9.676, 9.96, 23.304], [3.719, 10.204, 18.077], [9.678, 2.96, 23.304], [1.839, 8.21, 22.201], [6.696, 6.353, 18.002], [0.472, 4.708, 23.672], [2.952, 6.46, 21.916], [8.844, 1.142, 16.376], [5.673, 6.462, 21.722], [8.531, 1.211, 23.733], [3.28, 4.71, 23.73], [8.201, 6.463, 21.92], [1.254, 1.003, 16.808], [5.388, 2.929, 19.567], [2.755, 4.675, 18.452], [0.472, 8.21, 23.675], [6.776, 4.691, 20.027], [5.672, 9.96, 21.723], [5.228, 10.097, 19.476], [3.832, 3.004, 17.94], [0.132, 6.237, 19.64], [0.426, 2.959, 21.716], [5.72, 1.21, 23.679], [2.954, 2.96, 21.916], [8.532, 8.212, 23.733], [4.426, 2.959, 23.306], [4.207, 1.34, 19.872], [7.09, 1.211, 22.208], [3.279, 1.211, 23.729], [6.735, 2.954, 18.03], [9.101, 9.585, 18.08], [7.091, 4.711, 22.206], [6.581, 9.946, 17.957], [5.292, 6.333, 19.475], [9.508, 9.444, 20.026], [0.423, 9.959, 21.717], [3.879, 6.242, 17.977], [0.424, 6.46, 21.717], [8.533, 4.713, 23.732], [7.688, 8.142, 17.479], [7.088, 8.211, 22.209], [1.841, 4.708, 22.201], [1.576, 1.388, 20.004], [10.358, 2.419, 16.447], [2.662, 1.366, 18.305], [1.206, 3.195, 18.019], [4.423, 9.96, 23.307], [0.601, 8.198, 19.879], [4.206, 4.622, 19.914], [9.098, 7.577, 16.029], [8.032, 4.621, 18.399], [1.84, 1.21, 22.2], [9.677, 6.46, 23.304], [9.178, 2.797, 18.19], [5.721, 4.709, 23.677], [9.43, 4.577, 19.892], [4.424, 6.459, 23.306], [5.676, 2.959, 21.722], [7.996, 1.034, 18.228], [9.164, 6.554, 18.256], [6.718, 5.608, 14.669], [3.279, 8.21, 23.728], [4.789, 8.196, 19.786], [0.472, 1.211, 23.672], [6.747, 1.183, 20.01], [1.541, 4.722, 20.114], [9.404, 0.983, 19.81], [0.055, 2.771, 19.698], [2.951, 9.96, 21.917], [8.2, 9.961, 21.92], [5.72, 8.21, 23.682], [4.625, 6.953, 15.205], [7.454, 3.106, 14.714], [1.166, 4.427, 13.798], [9.502, 4.541, 16.497], [2.396, 8.357, 17.315], [3.79, 6.208, 12.325], [10.231, 6.179, 16.534], [7.81, 8.353, 20.081], [10.401, 9.856, 15.165], [6.822, 8.126, 15.606], [5.66, 6.159, 10.842], [10.379, 2.298, 14.407], [7.791, 6.929, 14.448], [4.181, 3.76, 13.419], [1.129, 5.984, 17.903]]}, "structure_after_r2SCAN": {"cell_angstrom": [10.5, 10.5, 29.0], "elements": "O O O Si O Si Si Si Si O O O Si O O Si O O Si O Si O O Si O Si O Si O Si O O O O O Si O O Si O Si O O O O O O Si O O O O O O O Si O Si Si Si Si O Si O O O O O Si O O O O Hf O Hf Hf O O O O O O O O O Hf Hf O O O Hf O Hf O O O O Hf O Hf O O O Hf O Hf Hf O O O O Hf Hf Hf O Hf Hf O Hf O O O Hf Hf Hf O O O Hf O Hf O O O O O O O O Hf O O O Tl Tl O O Tl O Ti O Tl O Tl O Ti Tl O", "tags": "101001111001011111000011000010001111110101010010000100011110101101010100221221221222211121211122222122112111212212211112111122121221112121111222111111111111111", "positions_angstrom": [[2.228, 5.013, 10.584], [8.64, 5.703, 7.547], [1.982, 9.724, 9.115], [5.654, 4.928, 6.738], [6.681, 10.021, 8.847], [5.96, 0.943, 9.097], [0.369, 3.041, 13.149], [0.503, 5.865, 13.889], [1.389, 4.693, 9.23], [6.353, 4.644, 8.184], [8.553, 8.902, 7.429], [9.674, 3.507, 12.114], [1.719, 0.686, 8.528], [8.18, 0.444, 12.115], [9.492, 6.048, 11.101], [9.367, 10.143, 11.358], [4.461, 0.768, 9.691], [0.292, 0.252, 11.752], [2.967, 1.622, 5.959], [2.766, 3.223, 5.648], [8.082, 9.222, 8.927], [2.188, 3.916, 8.017], [7.935, 7.869, 9.871], [1.638, 1.04, 11.391], [8.873, 7.211, 5.4], [7.969, 4.474, 8.394], [9.904, 9.843, 5.388], [2.728, 4.519, 6.602], [1.62, 2.321, 12.371], [0.227, 0.651, 5.929], [0.451, 7.987, 6.77], [4.494, 1.259, 5.466], [6.211, 2.23, 12.779], [9.149, 10.149, 9.743], [8.087, 4.299, 9.984], [2.773, 8.364, 9.377], [1.574, 1.586, 9.859], [7.419, 7.126, 12.456], [8.563, 2.838, 6.006], [2.951, 0.122, 11.687], [8.208, 5.837, 5.977], [6.8, 1.686, 10.251], [2.876, 1.287, 7.553], [5.647, 10.303, 11.775], [8.455, 3.114, 7.62], [5.592, 3.574, 5.872], [9.4, 5.868, 13.935], [9.53, 8.482, 6.216], [0.432, 0.506, 7.545], [6.58, 5.996, 5.929], [1.726, 0.815, 5.267], [2.048, 7.554, 10.535], [4.114, 5.325, 6.863], [0.811, 6.047, 8.556], [7.326, 1.817, 5.591], [8.56, 7.37, 11.339], [0.996, 6.357, 15.348], [4.305, 10.196, 10.89], [2.356, 6.351, 11.583], [1.43, 6.865, 7.304], [6.708, 1.105, 11.802], [1.761, 5.754, 6.153], [9.475, 4.454, 10.813], [0.063, 3.932, 9.727], [8.563, 4.352, 5.321], [1.178, 6.639, 12.66], [5.712, 1.647, 7.705], [4.201, 8.757, 10.092], [5.797, 2.002, 6.134], [9.465, 8.608, 11.861], [2.737, 7.598, 7.934], [9.898, 2.016, 5.625], [8.021, 2.579, 21.872], [9.495, 9.578, 23.256], [3.602, 9.851, 17.997], [9.497, 2.578, 23.256], [1.658, 7.828, 22.153], [6.552, 5.976, 17.949], [0.291, 4.326, 23.624], [2.771, 6.078, 21.868], [8.731, 0.799, 16.308], [5.492, 6.08, 21.674], [8.35, 0.829, 23.685], [3.099, 4.328, 23.682], [8.019, 6.081, 21.872], [1.121, 0.634, 16.752], [5.221, 2.547, 19.522], [2.616, 4.297, 18.424], [0.29, 7.829, 23.627], [6.611, 4.317, 19.977], [5.491, 9.578, 21.675], [5.081, 9.733, 19.413], [3.706, 2.633, 17.907], [-0.021, 5.861, 19.6], [0.244, 2.577, 21.668], [5.539, 0.828, 23.631], [2.773, 2.578, 21.868], [8.35, 7.83, 23.685], [4.245, 2.577, 23.258], [4.038, 0.962, 19.842], [6.908, 0.829, 22.16], [3.098, 0.829, 23.682], [6.595, 2.587, 17.993], [8.976, 9.223, 18.027], [6.91, 4.329, 22.158], [6.452, 9.599, 17.91], [5.137, 5.953, 19.419], [9.36, 9.086, 19.973], [0.242, 9.577, 21.669], [3.731, 5.861, 17.94], [0.242, 6.079, 21.67], [8.351, 4.331, 23.684], [7.53, 7.793, 17.468], [6.906, 7.83, 22.162], [1.66, 4.326, 22.153], [1.408, 1.004, 19.939], [10.25, 2.069, 16.392], [2.526, 0.996, 18.251], [1.077, 2.833, 17.966], [4.242, 9.578, 23.259], [0.456, 7.825, 19.836], [4.041, 4.246, 19.894], [8.911, 7.221, 16.008], [7.877, 4.254, 18.372], [1.659, 0.829, 22.152], [9.495, 6.079, 23.256], [9.046, 2.453, 18.123], [5.54, 4.328, 23.629], [9.27, 4.21, 19.845], [4.243, 6.077, 23.259], [5.494, 2.577, 21.674], [7.861, 0.686, 18.167], [9.02, 6.201, 18.224], [6.605, 5.367, 14.513], [3.097, 7.828, 23.68], [4.685, 7.826, 19.721], [0.29, 0.829, 23.624], [6.584, 0.814, 19.951], [1.372, 4.336, 20.074], [9.236, 0.631, 19.759], [-0.089, 2.407, 19.644], [2.77, 9.578, 21.869], [8.019, 9.579, 21.872], [5.538, 7.828, 23.634], [4.502, 6.688, 15.293], [7.237, 2.882, 14.834], [1.096, 4.347, 13.747], [9.401, 4.214, 16.418], [2.113, 8.067, 17.33], [3.762, 6.231, 12.312], [10.087, 5.856, 16.526], [7.677, 7.985, 20.009], [10.197, 9.502, 15.099], [6.665, 7.837, 15.588], [5.584, 6.177, 10.751], [10.321, 2.17, 14.371], [7.665, 6.705, 14.383], [4.131, 3.737, 13.29], [0.985, 5.597, 17.871]]}, "run_times": ["melt and quench of 2 cells with the learned potential PET-MAD, 64 runs (159 atoms): 1,997 to 5,311 s each on 4 vCPUs (AMD EPYC, Intel Xeon).", "r²SCAN relaxation, 125 runs (159 atoms): 112 to 1,273 s each on 16 vCPUs (AMD EPYC, Intel Xeon).", "HSE06 single point, 4 runs (159 atoms): 459 to 720 s each on 16 vCPUs (AMD EPYC)."]}